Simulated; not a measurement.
{"formula": "BaRh2In", "space_group": "P6_3/mmc", "property": "orbital make-up of the electronic states", "method": {"name": "r²SCAN, with Löwdin's projections of the states", "program": "our DFT code", "known_error": "In our tests on 61 crystals, our DFT code and VASP agreed within 0.05 eV on a centre and 1 point on a share nine times in ten, but another choice of orbitals often changes a share by 10 to 60% of itself, and typically moves a centre by 0.1 eV, or by 0.3 for an early metal's d and 0.7 for a metal's p."}, "notes": ["Our DFT code projects the states on free atoms' orbitals, made orthogonal by Löwdin's method, and our own script averages over energy, so counts and shares are approximate.", "A shell's centre is the mean energy of the middle 80% of its filled states, over all its element's atoms, and its marks are the means around their 10% and 90% points. Its count includes its share of the bonds, so a formally empty shell has one too.", "Energies are from the Fermi level, and states are counted down to −12 eV, or −17 for Ba 5p, In 5s and In 5p. A shell may have gaps between its marks, so its centre is a mean and needn't be a level. Weight in a distant band can pull a mark far out, and the centre too.", "Densities of states are of both spins, and are converged to about 5%, except beside narrow peaks and in dips. Those at the Fermi level are averaged over about 0.1 eV, so beside a steep edge they take in its tail.", "The rest of the states lies in shells that aren't named, such as most elements' outer s, or in no orbital, as between the atoms. Most metals' empty p shells aren't projected on, so their neighbours' counts and shares take in part of that weight.", "The empty d shell of Ba is projected on for the shares, and not for the counts.", "The d shell of Ba is wide enough to take in part of the neighbours' states, so its weight at the Fermi level can be too high.", "These states are calculated without spin–orbit coupling, which would split Ba 5p and In 5p."], "caution": "The crystal's structure or ground state is in some doubt; see the notes after the results.", "structure": {"cell": {"a": 4.644, "c": 11.108}, "sites": [["Ba", "2c", "1/3", "2/3", 0.25], ["Rh", "4f", "1/3", "2/3", 0.5171], ["In", "2a", 0, 0, 0]], "relaxed_in": "r²SCAN", "starting_structure": "a calculated one from the Alexandria database"}, "values": {"filled_shells": {"Ba 5p": {"electrons_per_atom": 6.0, "centre_eV": -13.69, "lower_mark_eV": -13.8, "upper_mark_eV": -13.5}, "Rh 4d": {"electrons_per_atom": 8.5, "centre_eV": -2.07, "lower_mark_eV": -3.7, "upper_mark_eV": -0.6}, "In 5s": {"electrons_per_atom": 1.3, "centre_eV": -6.06, "lower_mark_eV": -7.1, "upper_mark_eV": -2.4}, "In 5p": {"electrons_per_atom": 2.2, "centre_eV": -2.61, "lower_mark_eV": -4.8, "upper_mark_eV": -0.8}}, "states_at_the_fermi_level_per_eV_per_atom": 0.85, "mean_states_per_eV_per_atom_in_ranges_from_the_fermi_level": {"−1.5 to 0 eV": 1.18, "−0.3 to 0 eV": 0.57, "0 to 0.3 eV": 0.77, "0 to 1.5 eV": 0.66}, "shares_at_the_fermi_level_percent": {"Rh 4d": 73, "In 5p": 14, "Ba 5d": 7, "In 5s": 1, "the rest": 5}, "states_at_the_fermi_level_per_eV_per_atom_of_its_element": {"Ba 5d": 0.24, "Rh 4d": 1.23, "In 5s": 0.041, "In 5p": 0.47}}, "ground_state": {"method": "r²SCAN", "program": "our DFT code", "energy_above_hull_meV_per_atom": 13, "magnetic_order": "none"}, "notes_on_the_results": {"notes": ["Within 1.5 eV of the Fermi level the density of states, per eV and atom and averaged over about 0.1 eV, is highest (2.39) at −1.10 eV. It stays above half of that from −1.38 to −0.93 eV. Within 1.5 eV of the Fermi level it is lowest (0.39) at −0.25 eV.", "The remaining notes are on the crystal's structure and ground state.", "Another structure of this formula, one from Alexandria in space group R-3m, lies 6 meV per atom below the crystal."]}, "run_times": {"this_property": ["Our DFT code, r²SCAN single point with density of states, 2 runs (8 atoms, 324 k-points, 1,536-point k-mesh for the density of states): 42 to 52 s each on 4 vCPUs (AMD EPYC).", "Of these, the runs added for the analysis of the shells (methods run: r²SCAN) used 2.8 vCPU-minutes.", "Of these, the runs added for the analysis of the Fermi level (methods run: r²SCAN) used 3.5 vCPU-minutes.", "A calculation may also rest on runs that weren't added for it."]}}